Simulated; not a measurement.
{"formula": "K2EuTa5O15", "space_group": "Pbam", "property": "Bader charges", "method": {"name": "r²SCAN, with Bader's analysis of the density", "program": "our DFT code", "known_error": "In our tests on over 100 crystals, our DFT code's and VASP's mean charges of an element differed by 0.01 e in the median, and by about 0.3 e at most, in perchlorates, where our DFT code's match a calculation with all the electrons."}, "notes": ["Sites are numbered by element in the order of the structure's list, and are given only where an element's atoms differ by 0.05 e or more.", "A Bader charge is not an oxidation state: in a salt it's usually smaller, and in an alloy it also counts how the atoms share the space.", "Our own script averages the atoms' charges, and gives any maximum of the density on a bond between two like atoms of a non-metal or metalloid to those atoms.", "The values leave out spin–orbit coupling.", "The remaining notes are on the crystal's structure and ground state.", "r²SCAN puts Eu's filled 4f levels too high, which narrows the gap of a compound of divalent Eu or closes it, and its volume can be 5% too small. It also binds trivalent Eu too weakly, by about 0.6 eV for each Eu atom beyond its usual error, in our test against measurement.", "Beside the open 4f shell of trivalent Ce, Eu or Yb, the gap in r²SCAN usually opens at the 4f levels, and was 4 to 8 times too narrow in our tests on five oxides.", "r²SCAN can choose the wrong magnetic order, or give one to a crystal that really has none."], "caution": "The crystal's structure or ground state is in some doubt; see the notes after the results.", "values": {"mean_charges_e": {"K": 0.88, "Eu": 2.1, "Ta": 3.07, "O": -1.28}, "charges_of_unlike_sites_e": {"O1": -1.25, "O2": -1.28, "O3": -1.28, "O4": -1.25, "O5": -1.3, "O6": -1.32, "O7": -1.26, "O8": -1.28}, "mean_basin_volumes_Å3": {"K": 18.6, "Eu": 14.7, "Ta": 9.0, "O": 14.1}}, "structure": {"cell": {"a": 12.507, "b": 12.631, "c": 3.907}, "sites": [["K", "4g", 0.1651, 0.3258, 0], ["Eu", "2a", 0, 0, 0], ["Ta", "2d", 0, 0.5, 0.5], ["Ta", "4h", 0.074, 0.788, 0.5], ["Ta", "4h", 0.2139, 0.0785, 0.5], ["O", "2c", 0, 0.5, 0], ["O", "4g", 0.0809, 0.8112, 0], ["O", "4g", 0.1921, 0.0729, 0], ["O", "4h", 0.0021, 0.6557, 0.5], ["O", "4h", 0.0686, 0.1479, 0.5], ["O", "4h", 0.1168, 0.947, 0.5], ["O", "4h", 0.1594, 0.4948, 0.5], ["O", "4h", 0.2153, 0.7161, 0.5]], "relaxed_in": "r²SCAN", "starting_structure": "a measured one from the Crystallography Open Database"}, "ground_state": {"method": "r²SCAN", "program": "our DFT code", "energy_above_hull_meV_per_atom": 0, "magnetic_order": "ferromagnetic", "kind_of_order_is_decided_in_this_method": false}, "notes_on_the_results": {"notes": ["The remaining notes are on the crystal's structure and ground state.", "The crystal's relaxation began in space group P4/mbm with 46 atoms in the primitive cell, and didn't keep that symmetry.", "Its Eu has a moment of about 6 μB, which marks it as trivalent, or nearly so. The real trivalent ion has no moment in its ground state, since its orbital moment, which is left out here, cancels its spin. r²SCAN also puts its one empty majority-spin 4f level at or just above the Fermi level, which closes any real gap or makes it far too narrow.", "The magnetic order is undecided, since no other order was obtained on this structure."]}, "run_times": {"this_property": ["Our DFT code, r²SCAN single point with Bader charges (46 atoms, 144 k-points, spin-polarised): 5.1 min on 16 vCPUs (AMD EPYC)."]}}